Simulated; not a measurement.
{"formula": "SrZnPF", "space_group": "P4/nmm", "property": "point defect", "of": {"defect": "interstitial H"}, "method": {"name": "HSE06 supercell at one k-point, with the atoms held where r²SCAN left them after a search in PBEsol, and corrected for its size", "program": "VASP 6.6.1, with our DFT code for the band gap and the permittivities, and pydefect 0.10.1 for the correction", "known_error": "Hydrogen's levels were 0.09 eV from measured ones on average in eight semiconductors."}, "notes": ["Charges from +1 to −1 were calculated, in a supercell of 64 atoms whose images lie 11.4 Å apart. There, at one mean-value k-point, away from Γ, VASP relaxed eleven defect structures with PBEsol, and then, with r²SCAN, the best at each charge that the defect held. A relaxation stops, often at its first step in the second functional, once it is predicted to gain under 4 meV more in the first or 8 meV in the second, and that gain is counted. One that runs out of steps may have up to 50 meV left. The size correction (after Kumagai and Oba) uses a static permittivity of 12.1 to 16.5 by axis.", "Only its likeliest places were calculated, so a lower one may have been missed. Only the nearest neighbours are listed, so longer bonds may be left out.", "The remaining notes are on the crystal's structure and ground state.", "The gap in r²SCAN is typically 20 to 30% too narrow, by our tests."], "values": {"host_band_gap_eV": 1.71, "stable_charges": [1, -1], "transition_levels": [{"charges": "+1/-1", "above_valence_band_eV": 1.44, "below_conduction_band_eV": 0.27}]}, "structure": {"origin_choice": 2, "cell": {"a": 4.013, "c": 9.014}, "sites": [["Sr", "2c", 0.25, 0.25, 0.3412], ["Zn", "2a", 0.75, 0.25, 0], ["P", "2c", 0.25, 0.25, 0.8392], ["F", "2b", 0.75, 0.25, 0.5]], "relaxed_in": "r²SCAN", "starting_structure": "a measured one from the Crystallography Open Database"}, "ground_state": {"method": "r²SCAN", "program": "our DFT code", "energy_above_hull_meV_per_atom": 0, "magnetic_order": "none"}, "notes_on_the_results": {"notes": ["VASP then ran HSE06 on three of the defect's structures and on the perfect cell, with the atoms held. Those are the states that were stable in r²SCAN or might become so, and the hybrid hasn't tested any other charge. The valence-band top is the perfect cell's highest level, moved by r²SCAN's step from its k-point to the true top, and the gap of 1.7 eV is HSE06's by our DFT code.", "As the Fermi level rises through the gap, the defect's charge goes from +1 to −1. (+1/−1) lies 1.44 eV above the valence-band top and 0.27 eV below the conduction-band bottom. It takes more than one electron at once (negative U), and there the charge 0 lies 0.25 eV higher by a hydrogen-like estimate.", "Counting from the valence-band top, the study from r²SCAN's energies, in the same gap, has (+1/−1) at 1.47 eV.", "At a charge of +1, it has 1 P at 1.44 Å. At a charge of −1, it has 4 Zn at 2.08 to 2.16 Å and 1 Sr at 2.13 Å."]}, "run_times": {"this_property": ["Our DFT code, r²SCAN single point (8 atoms, 64 k-points): 5 s on 4 vCPUs (AMD EPYC).", "Our DFT code, HSE06 single point (8 atoms, 147 k-points): 21 s on 16 vCPUs (AMD EPYC).", "Our DFT code, r²SCAN single point with band energies (8 atoms, 128 k-points, bands at 4 k-points): 7 s on 4 vCPUs (AMD EPYC).", "Our DFT code, r²SCAN DFPT Γ-point phonons, permittivity and Born charges with their ground state (8 atoms, 144 k-points, 1,152-point k-mesh for the density and further k-points of its own for the field's response): 47 s on 16 vCPUs (AMD EPYC).", "pydefect, finite-size charge corrections, 13 runs: 2 to 3 s each on 4 vCPUs, summing to 35 s.", "Its runs, timed or not, include those on the perfect crystal, and the semilocal search for the defect's structures."]}}